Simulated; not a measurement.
{"formula": "CsW(PO4)2", "space_group": "C2/m", "property": "band gap", "method": {"name": "HSE06, without phonons or spin–orbit coupling", "program": "dft", "known_error": "In our one test on a magnet of a 4d or 5d metal HSE06's gap was about 2 eV wider than the measured one, and in 44 magnetic insulators of 3d metals it missed by 0.7 eV on average."}, "notes": ["Whether the gap is direct is judged in the zone of the magnetic cell, which is twice as large as the crystal's primitive cell and folds its bands.", "Spin–orbit coupling, which is left out, may change this gap.", "An atomic sphere holds only a third to three quarters of a 4d or 5d ion's spin.", "The remaining notes are on the crystal's structure and ground state.", "The gap in r²SCAN+U may be too narrow, but a U on Mo or W can also open a gap in a crystal that is really a metal.", "The magnetic orders were compared without spin–orbit coupling, which is strong on W, and can change which is lowest.", "r²SCAN+U can choose the wrong magnetic order, or give one to a crystal that really has none.", "A U can give moments to a compound with one d electron that really has none, as it does the metal SrVO₃, and VO₂, whose ions really pair."], "caution": "Some of these results are doubtful; see the notes after them.", "values": {"band_gap_eV": 1.75, "gap_type": "indirect", "least_direct_gap_eV": 1.84, "band_gap_with_spin_orbit_eV": null, "sizes_of_the_largest_moments_within_atomic_spheres_μB": {"W": 0.45}}, "structure": {"cell": {"a": 8.438, "b": 5.277, "c": 8.765, "beta": 95.24}, "sites": [["Cs", "2a", 0, 0, 0], ["W", "2c", 0, 0, 0.5], ["P", "4i", 0.3666, 0, 0.6829], ["O", "4i", 0.2297, 0, 0.5512], ["O", "4i", 0.3173, 0, 0.8402], ["O", "8j", 0.0282, 0.2644, 0.3476]], "relaxed_in": "r²SCAN+U (U = 3 eV on W)", "starting_structure": "a calculated one, made by putting other elements into a structure from the Materials Project or the Crystallography Open Database and relaxing it with the learned potential PET-OMat"}, "ground_state": {"method": "r²SCAN+U", "program": "dft", "energy_above_hull_meV_per_atom": 0, "band_gap_eV": 1.84, "band_gap_with_spin_orbit_eV": 1.77, "magnetic_order": "antiferromagnetic"}, "notes_on_the_results": {"notes": ["HSE06 can hold up moments and open a false gap in a compound of a 4d or 5d metal that is really a metal, as many ruthenates and molybdates are.", "HSE06 with spin–orbit coupling isn't set up here for magnets. The change that the coupling makes in r²SCAN+U would leave a gap of 1.68 eV, but what it does to this partly filled shell there needn't hold in HSE06."]}, "run_times": {"this_property": ["HSE06 single point with band energies, 2 runs (24 atoms, 20 k-points, bands at 8 k-points, spin-polarised): 64 s to 2.2 min each on 16 vCPUs (Intel Xeon).", "PBEsol+U single point, 2 runs (24 atoms, 8 k-points, spin-polarised): 14 to 16 s each on 4 vCPUs (Intel Xeon).", "PBEsol+U search for the lowest filling of the orbitals (24 atoms, 8 k-points, spin-polarised, light settings): 87 s on 4 vCPUs (Intel Xeon).", "Together these used 61 vCPU-minutes."]}}